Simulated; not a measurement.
{"formula": "Nb5Si3B", "space_group": "P6_3/mcm", "property": "relaxed structure and formation energy", "method": {"name": "r²SCAN", "program": "dft", "known_error": "On alloys and other crystals with few anions or none in our tests, it missed measured formation enthalpies by 0.05 eV per atom and volumes by 1.5% on average. Its competing phases and elements may have used one too. Put on one zero, their energies agreed within 0.13 meV per atom in nine of ten, but about one magnetic run in fifty ended in another state."}, "notes": ["A learned potential took the relaxation's first steps, and DFT finished it. No distortion of lower symmetry was looked for, except any that an order of spins or orbitals brings, so the crystal may be unstable against one.", "The hull is built from a list of measured and predicted phases of these elements, in the same method. Most of those were relaxed by a learned potential and then loosely by DFT, which in a few left the potential's cell as it was.", "In our tests the cohesive energies of 22 transition metals missed by 0.4 eV per atom on average, and a compound carries its elements' errors in proportion.", "The states at the Fermi level are averaged over about 0.1 eV.", "A label such as Nb1 counts that element's sites, in the structure's order.", "The formation energy is relative to bcc Nb, diamond Si and α-rhombohedral B.", "Our list of phases has no other structure of this formula, so none was compared."], "structure": {"cell": {"a": 7.639, "c": 5.262}, "sites": [["Nb", "4d", "1/3", "2/3", 0], ["Nb", "6g", 0.2473, 0, 0.25], ["Si", "6g", 0.5978, 0, 0.25], ["B", "2b", 0, 0, 0]], "relaxed_in": "r²SCAN", "before_relaxation": {"source": "a calculated one from the Materials Project", "space_group": "P6_3/mcm", "cell": {"a": 7.653, "c": 5.297}, "sites": [["Nb", "4d", "1/3", "2/3", 0], ["Nb", "6g", 0.2473, 0, 0.25], ["Si", "6g", 0.5982, 0, 0.25], ["B", "2b", 0, 0, 0]]}}, "values": {"formation_energy_eV_per_atom": -0.751, "energy_above_hull_meV_per_atom": 0, "cohesive_energy_eV_per_atom": 6.57, "band_gap_eV": 0.0, "states_at_fermi_level_per_eV_per_atom": 0.46, "unenhanced_sommerfeld_coefficient_mJ_per_K2_per_mol_of_atoms": 1.09, "density_g_per_cm3": 6.99, "volume_Å3_per_atom": 14.77, "magnetic_order": "none", "dimensions_of_bonding": 3, "is_polar": false, "nearest_neighbours_Å": {"Nb–B": 2.3, "Nb–Nb": 2.63, "Nb–Si": 2.67}, "neighbours": {"Nb1": "8 Nb (2 at 2.63 and 6 at 3.21 Å) and 6 Si at 2.67 Å", "Nb2": "2 B at 2.30 Å (70° apart), 5 Si (3 at 2.68 and 2 at 2.89 Å) and 10 Nb (4 at 3.21, 4 at 3.24 and 2 at 3.27 Å)", "Si": "9 Nb (4 at 2.67, 3 at 2.68 and 2 at 2.89 Å)", "B": "6 Nb at 2.30 Å [BNb₆ octahedron]"}, "shortest_distances_of_other_pairs_Å": {"Si–Si": 3.03}, "lowest_mixture_of_other_formulas": [{"formula": "Nb10Si6B", "space_group": "P-31m", "share_of_atoms": 0.831, "formation_energy_eV_per_atom": -0.748, "structure_is_by_analogy": true}, {"formula": "Nb3B4", "space_group": "Immm", "share_of_atoms": 0.109, "formation_energy_eV_per_atom": -0.837, "structure_is_from": "the Materials Project"}, {"formula": "NbSi2", "space_group": "P6_422", "share_of_atoms": 0.06, "formation_energy_eV_per_atom": -0.535, "structure_is_from": "the Materials Project"}], "energy_above_that_mixture_meV_per_atom": -6}, "notes_on_the_results": {"notes": ["The relaxed crystal is itself among the listed phases, one from the Materials Project, and the Materials Project or the COD lists a sample in its space group.", "No lower state came from starting with parallel spins."]}, "run_times": {"relaxation_and_ground_state": ["r²SCAN single point, 5 runs (18 atoms): from 10 s (175 k-points, light settings) to 26 s (490 k-points) on 4 vCPUs (Intel Xeon), summing to 86 s.", "r²SCAN relaxation (18 atoms, 175 k-points, 5 steps): 27 s on 4 vCPUs (AMD EPYC 7R32).", "r²SCAN single point with band energies (18 atoms, 200 k-points, bands at 104 k-points): 33 s on 4 vCPUs (Intel Xeon 6975P-C).", "Together these used 9.7 vCPU-minutes."]}}